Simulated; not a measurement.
{"formula": "ZnMoO4", "space_group": "P2/c", "property": "surface energy and band edges", "of": {"face": "(1 1 1)", "termination": "O, with O at 0.74 Å beneath it as cut"}, "method": {"name": "r²SCAN on a slab, with HSE06 for the band edges that are marked so", "program": "dft", "known_error": "In our tests on ten faces, ionisation energies were on average 0.4 eV off in HSE06 and 0.8 in r²SCAN, and up to 1.1 and 1.7 too low (MgO), and seven faces' affinities 0.3 and 0.4 eV off on average, and up to 0.9 and 1.2; the surface energy is untested."}, "notes": ["The cut isn't flat, but goes round some atoms.", "The cut breaks 13.3 Zn–O (2.06 to 2.25 Å) and 4.4 Mo–O (2.18 Å) bonds per nm², for the two new faces together.", "The slab is bare and stoichiometric. A learned potential (PET-OMat) chose its cut and starting positions, from which r²SCAN relaxed it, with its middle held. A reconstruction may have been missed.", "The remaining notes are on the crystal's structure and ground state.", "The gap in r²SCAN is typically 20 to 30% too narrow, by our tests."], "caution": "Some of these results are doubtful; see the notes after them.", "structure": {"cell": {"a": 4.677, "b": 5.742, "c": 4.869, "beta": 90.12}, "sites": [["Zn", "2e", 0, 0.1873, 0.25], ["Mo", "2f", 0.5, 0.6898, 0.25], ["O", "4g", 0.2444, 0.1233, 0.5942], ["O", "4g", 0.2825, 0.3945, 0.0598]], "relaxed_in": "r²SCAN", "starting_structure": "a calculated one from the Materials Project", "slab": {"atoms": 72, "thickness_A": 17.4, "surface_cell": {"a": 6.76, "b": 7.41, "gamma": 64.0}}}, "values": {"surface_energy_J_per_m2": 0.6, "ionisation_energy_eV": 7.85, "electron_affinity_eV": 5.33, "ionisation_energy_hse06_eV": 8.63, "electron_affinity_hse06_eV": 5.07, "gap_at_face_eV": 2.53, "tensile_surface_stress_averaged_over_directions_N_per_m": 1.2, "outer_atoms_move_out_from_slab_middle_A": {"O": 0.14}}, "ground_state": {"method": "r²SCAN", "program": "dft", "energy_above_hull_meV_per_atom": 0, "magnetic_order": "none"}, "notes_on_the_results": {"notes": ["Relaxing forms new Zn–O bonds of 2.07 Å in place of severed ones.", "It moves Zn atoms by up to 1.0 Å, so the values are of a face that has rearranged, and may no longer end as it was cut."]}, "run_times": {"this_property": ["The learned potential PET-OMat, first guess at the structure, which DFT may not use (12 atoms): 7 s on 4 vCPUs (Intel Xeon).", "The learned potential PET-OMat, screening and relaxations of candidate slabs, 3 runs (at most 128 atoms): from 2.3 min (1 face) to 5.5 min (14 faces) on 16 vCPUs, summing to 12 min.", "r²SCAN relaxation in a fixed cell (24 atoms, 16 k-points, cell with vacuum, 5 steps): 19 s on 4 vCPUs (Intel Xeon 6975P-C).", "r²SCAN relaxation in a fixed cell, 5 runs (cell with vacuum): from 13 s (36 atoms, 16 k-points, 4 steps) to 60 s (120 atoms, 6 k-points, 8 steps) on 16 vCPUs (AMD EPYC), summing to 2.6 min.", "r²SCAN single point, 6 runs: from 6 s (12 atoms, 81 k-points) to 22 s (48 atoms, 4 k-points, cell with vacuum) on 4 vCPUs, summing to 76 s.", "r²SCAN single point, 6 runs (cell with vacuum): from 10 s (48 atoms, 9 k-points) to 1.8 min (72 atoms, 12 k-points) on 16 vCPUs, summing to 4.0 min.", "r²SCAN single point with band energies, 3 runs (cell with vacuum): from 23 s (36 atoms, 25 k-points, bands at 38 k-points) to 2.1 min (120 atoms, 12 k-points, bands at 22 k-points) on 16 vCPUs (AMD EPYC), summing to 3.1 min.", "r²SCAN single point with band energies, 2 runs (12 atoms, bands at 1 k-point): 5 s (72 k-points) and 5 s (54 k-points) on 4 vCPUs (AMD EPYC).", "HSE06 single point with band energies (12 atoms, 72 k-points, bands at 3 k-points): 23 s on 16 vCPUs (AMD EPYC).", "HSE06 single point, 3 runs (cell with vacuum): from 58 s (24 atoms, 9 k-points) to 1.7 h (72 atoms, 6 k-points) on 16 vCPUs (AMD EPYC), summing to 1.8 h.", "Together these used 35 vCPU-hours.", "These runs were for 3 cuts of its faces together."]}}